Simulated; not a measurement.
{"formula": "RbLu(NH2)4", "space_group": "C2/c", "property": "spin–orbit splittings at the band edges", "method": {"name": "r²SCAN with spin–orbit coupling", "program": "dft", "known_error": "In our tests on 11 semiconductors with no atom heavier than tellurium, r²SCAN's split-off energies were typically 5% under the measured ones (in Carrier and Wei, arXiv:cond-mat/0403409), while its gaps are usually too narrow, and its spin splittings have had only one test against measurement (Sakano et al., arXiv:1205.3005)."}, "notes": ["The bands, and so the gap, were made self-consistent with spin–orbit coupling, with no atom moved.", "The crystal has an inversion, which with time reversal keeps every level twofold, so no band's spins are split.", "Coordinates of k are in the reciprocal axes of the conventional cell.", "The remaining notes are on the crystal's structure and ground state.", "The gap in r²SCAN is typically 20 to 30% too narrow, by our tests."], "structure": {"cell": {"a": 7.188, "b": 17.034, "c": 5.752, "beta": 116.16}, "sites": [["Rb", "4e", 0, 0.1931, 0.25], ["Lu", "4e", 0, 0.4361, 0.25], ["N", "8f", 0.201, 0.458, 0.6919], ["N", "8f", 0.2036, 0.3421, 0.1875], ["H", "8f", 0.1467, 0.313, 0.0148], ["H", "8f", 0.1527, 0.0201, 0.2403], ["H", "8f", 0.1542, 0.1397, 0.7891], ["H", "8f", 0.2039, 0.4209, 0.8328]], "relaxed_in": "r²SCAN", "starting_structure": "a guess, made by putting other elements into another crystal's structure, and relaxing or resizing it with learned potentials"}, "values": {"r²SCAN_gap_without_the_coupling_eV": 3.01, "r²SCAN_gap_with_the_coupling_eV": 2.99, "valence_top_at": "near k = (0.5, 0.89, −0.18)", "conduction_bottom_at": "Γ", "valence_spin_splitting_meV": 0, "valence_spin_splitting_coefficient_α_eV_Å": 0, "conduction_spin_splitting_meV": 0, "conduction_spin_splitting_coefficient_α_eV_Å": 0}, "ground_state": {"method": "r²SCAN", "program": "dft", "energy_above_hull_meV_per_atom": 0, "magnetic_order": "none"}, "notes_on_the_results": {"notes": ["Without the coupling, neither edge is a threefold level that lies clear of the other bands, so no split-off energy is given."]}, "run_times": {"this_property": ["r²SCAN+SOC single point with band energies (28 atoms, 32 k-points, with a search for the band edges over many further k-points): 13 s on 16 vCPUs (AMD EPYC)."]}}